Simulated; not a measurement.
{"formula": "Y5Sn", "space_group": "Cmmm", "property": "magnetic moments under pressure", "method": {"name": "r²SCAN, from cells of slightly less and more volume with the shape and atoms relaxed, at 0 K", "program": "dft", "known_error": "In our tests of r²SCAN on three strongly magnetic metals, the net moment's fall with pressure was within 12% of the measured one in two of them, but three times too small in YFe₂, and in 29 crystals whose d ln m/d ln V was 1 or more, another meta-GGA found no magnetic order in half, and typically differed by a factor of two in the rest."}, "notes": ["The values leave out spin–orbit coupling."], "caution": "The crystal's structure or ground state is in some doubt; see the notes after the results.", "values": {"log_moment_slope_with_log_volume": 2.18, "hydrostatic_bulk_modulus_GPa": 45.3}, "structure": {"cell": {"a": 4.865, "b": 15.28, "c": 4.894}, "sites": [["Y", "2a", 0, 0, 0], ["Y", "4i", 0, 0.335, 0], ["Y", "4j", 0, 0.1578, 0.5], ["Sn", "2c", 0.5, 0, 0.5]], "relaxed_in": "r²SCAN", "starting_structure": "a calculated one from the Alexandria database"}, "ground_state": {"method": "r²SCAN", "program": "dft", "energy_above_hull_meV_per_atom": 114, "magnetic_order": "antiferromagnetic", "kind_of_order_is_decided_in_this_method": false}, "notes_on_the_results": {"notes": ["With 2% less and more volume (steps of 0.02 in ln V), and the shape and atoms relaxed, in the same magnetic order, the pressure changes by +0.93 and −0.88 GPa, which is a bulk modulus of 45.3 GPa. Each 1% of volume changes a by 0.33%, b by 0.32% and c by 0.36%.", "The integral of the spin density's size, which is 0.42 μB per atom, changes by −4.56% when squeezed and by +4.14% when stretched, so d ln m/d ln V is 2.18.", "The remaining notes are on the crystal's structure and ground state.", "The magnetic order is undecided, since the lowest states are too close to rank with confidence. DFT often gives a metal weak moments that the real one lacks, so this one's may not be real."]}, "run_times": {"this_property": ["r²SCAN relaxation in a fixed cell, 6 runs (12 atoms, 270 k-points, spin-polarised): from 31 s to 2.7 min (both of those: 3 steps) on 16 vCPUs, summing to 7.4 min."]}}